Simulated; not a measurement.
{"formula": "Sr2Au4Ge3As", "space_group": "P-4m2", "property": "electric field gradients and quadrupole couplings", "method": {"name": "r²SCAN", "program": "dft", "known_error": "These runs use's own PAW data, which differ from the ground state's."}, "notes": ["The gradients are for atoms at rest. Vzz is the tensor's principal value of largest size. A coupling is the size of eQVzz/h, for the isotope's tabulated quadrupole moment Q (Stone, IAEA, INDC(NDS)-0833, 2021). A site's number counts its element's sites in the structure's order.", "Spin–orbit coupling is left out, which can move the gradients at and beside Au. In our tests it moved some heavy elements' by next to nothing, and Bi's in Bi₂Se₃ by over half."], "caution": "Some of these results are doubtful; see the notes after them.", "values": {"sites": {"Sr": {"Vzz_1e21_V_per_m2": 1.22, "asymmetry": 0.59, "isotope": "87Sr", "quadrupole_coupling_size_MHz": 8.98, "highest_NQR_line_MHz": 1.45}, "Au1": {"Vzz_1e21_V_per_m2": -4.83, "asymmetry": 0.0, "Vzz_axis": "along c", "isotope": "197Au", "quadrupole_coupling_size_MHz": 63.9, "highest_NQR_line_MHz": 32.0}, "Au2": {"Vzz_1e21_V_per_m2": -4.72, "asymmetry": 0.0, "Vzz_axis": "along c", "isotope": "197Au", "quadrupole_coupling_size_MHz": 62.5, "highest_NQR_line_MHz": 31.2}, "Au3": {"Vzz_1e21_V_per_m2": -6.11, "asymmetry": 0.06, "Vzz_axis": "along c (towards a neighbouring Ge)", "isotope": "197Au", "quadrupole_coupling_size_MHz": 80.8, "highest_NQR_line_MHz": 40.4}, "Ge1": {"Vzz_1e21_V_per_m2": -9.85, "asymmetry": 0.0, "isotope": "73Ge", "quadrupole_coupling_size_MHz": 46.7, "highest_NQR_line_MHz": 7.78}, "Ge2": {"Vzz_1e21_V_per_m2": -0.84, "asymmetry": 0.06, "isotope": "73Ge", "quadrupole_coupling_size_MHz": 3.97, "highest_NQR_line_MHz": 0.662}, "As": {"Vzz_1e21_V_per_m2": -7.94, "asymmetry": 0.0, "isotope": "75As", "quadrupole_coupling_size_MHz": 59.7, "highest_NQR_line_MHz": 29.9}}}, "structure": {"cell": {"a": 4.538, "c": 10.551}, "sites": [["Sr", "2g", 0, 0.5, 0.2476], ["Au", "1a", 0, 0, 0], ["Au", "1b", 0.5, 0.5, 0], ["Au", "2g", 0, 0.5, 0.6327], ["Ge", "1c", 0.5, 0.5, 0.5], ["Ge", "2g", 0, 0.5, 0.8719], ["As", "1d", 0, 0, 0.5]], "relaxed_in": "r²SCAN", "starting_structure": "a calculated one from the Alexandria database"}, "ground_state": {"method": "r²SCAN", "program": "dft", "energy_above_hull_meV_per_atom": 75, "magnetic_order": "none"}, "notes_on_the_results": {"notes": ["By Löwdin's projections in the DFT code, Au1's d orbitals hold 9.61 electrons, and dxy + dx²−y² − (dxz + dyz)/2 − dz² is +0.01, with z along the axis of Vzz; Au2's d orbitals hold 9.61 electrons, and dxy + dx²−y² − (dxz + dyz)/2 − dz² is +0.01, with z along the axis of Vzz; Au3's d orbitals hold 9.55 electrons, and dxy + dx²−y² − (dxz + dyz)/2 − dz² is +0.01, with z along the axis of Vzz. These counts move charge from anions to cations, so they compare only between sites with like neighbours, and to about 0.03 electron. A positive imbalance makes Vzz more positive, but uneven p orbitals, which aren't counted, often outweigh it.", "The gradient at Au1, Au2 and Au3 is less sure than the known error says. Those of linear gold(I) were 11 to 38% too small, and those of square-planar gold(III) up to 1.9 mm/s off, most of all where the measured one is near zero.", "At Sr, Ge1, Ge2 and As, a coarser mesh of k-points may change the gradient by up to a quarter, or by 0.04 × 10²¹ V/m² where it is small."]}, "run_times": {"this_property": ["r²SCAN single point with electric field gradients (10 atoms, 1,800 k-points): 2.2 min on 4 vCPUs (Intel Xeon).", "r²SCAN single point with electric field gradients on a coarser k-mesh as a check (10 atoms, 864 k-points): 43 s on 4 vCPUs (Intel Xeon).", "r²SCAN single point (10 atoms, 384 k-points): 46 s on 4 vCPUs (AMD EPYC).", "Together these used 15 vCPU-minutes."]}}